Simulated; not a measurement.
{"formula": "GaSe", "space_group": "P-6m2", "property": "point defect", "of": {"defect": "Se vacancy", "site": ["Se", "2g", 0, 0, 0.3523]}, "method": {"name": "HSE06 supercell at one k-point, with the atoms held where r²SCAN+rVV10 left them after a search in PBEsol, and corrected for its size", "program": "VASP 6.6.1, with our DFT code for the band gap and the permittivities, and pydefect 0.10.1 for the correction", "known_error": "Seven anion vacancies' levels were 0.5 eV from measured ones on average."}, "notes": ["The remaining notes are on the crystal's structure and ground state.", "The gap in r²SCAN+rVV10 is typically 20 to 30% too narrow, by our tests."], "caution": "Some of these results are doubtful; see the notes after them.", "structure": {"cell": {"a": 3.755, "c": 16.06}, "sites": [["Ga", "2g", 0, 0, 0.0757], ["Ga", "2h", "1/3", "2/3", 0.4243], ["Se", "2g", 0, 0, 0.3523], ["Se", "2i", "2/3", "1/3", 0.1478]], "relaxed_in": "r²SCAN+rVV10", "starting_structure": "a measured one from the Crystallography Open Database"}, "values": {"host_band_gap_eV": 1.84, "stable_charges": [0, -1, -2], "transition_levels": [{"charges": "0/-1", "above_valence_band_eV": 1.22, "below_conduction_band_eV": 0.63}, {"charges": "-1/-2", "above_valence_band_eV": 1.61, "below_conduction_band_eV": 0.23}]}, "ground_state": {"method": "r²SCAN+rVV10", "program": "our DFT code", "energy_above_hull_meV_per_atom": 0, "magnetic_order": "none"}, "notes_on_the_results": {"notes": ["Charges from +2 to −2 were calculated, in a supercell of 56 atoms whose images lie 9.9 Å apart. There, at one mean-value k-point, away from Γ, VASP relaxed 17 defect structures with PBEsol, and then, with r²SCAN+rVV10, the best at each charge that the defect held. A relaxation stops, often at its first step in the second functional, once it is predicted to gain under 4 meV more in the first or 8 meV in the second, and that gain is counted. One that runs out of steps may have up to 50 meV left. The size correction (after Kumagai and Oba) uses a static permittivity taken as 6.1 to 10.4 by axis. In our DFT code's perturbation theory with r²SCAN a polar vibration is too near zero in frequency to fix the permittivity, and that vibration is taken as real and very soft. Of two sites it is on the one that is lowest at a charge of 0, by 0.01 eV in PBEsol. Its other charges were started only there, and on another site its levels may differ.", "VASP then ran HSE06 on four of the defect's structures and on the perfect cell, with the atoms held. Those are the states that were stable in r²SCAN or might become so, and the hybrid hasn't tested any other charge. The valence-band top is the perfect cell's highest level, moved by r²SCAN's step from its k-point to the true top, and the gap of 1.8 eV is HSE06's by our DFT code.", "As the Fermi level rises through the gap, the defect's charge goes from 0 to −1, then −2. (0/−1) lies 1.22 eV above the valence-band top and 0.63 eV below the conduction-band bottom. (−1/−2) lies 1.61 eV above the valence-band top and 0.23 eV below the conduction-band bottom. No positive state was found to be stable in the gap (though the crossing (+1/0) lies only 0.23 eV inside the valence band).", "Counting from the valence-band top, the study from r²SCAN+rVV10's energies, in the same gap, has (0/−1) at 1.06 eV; (−1/−2) at 1.46 eV.", "At a charge of 0, its 3 nearest Ga (at first 2.46 Å away) move about 0.3 Å inwards. At a charge of −1, with one unpaired electron and 54% of the atoms' spin on three Ga, its 3 nearest Ga (at first 2.46 Å away) move by 0.3 to 0.6 Å inwards. At a charge of −2, its 3 nearest Ga (at first 2.46 Å away) move by 0.3 to 0.9 Å inwards.", "That near the conduction-band bottom, and at so high a charge, (−1/−2) may not lie in the gap at all, given the error of the correction for the cell's size."]}, "run_times": {"this_property": ["Our DFT code, r²SCAN single point, 2 runs (8 atoms): 8 s (72 k-points) and 13 s (300 k-points) on 4 vCPUs (AMD EPYC).", "Our DFT code, r²SCAN single point with band energies, 3 runs (8 atoms): from 9 s (128 k-points, bands at 4 k-points) to 17 s (72 k-points, bands at 56 k-points) on 4 vCPUs (AMD EPYC), summing to 36 s.", "Our DFT code, HSE06 single point with band energies (8 atoms, 98 k-points, bands at 3 k-points): 63 s on 16 vCPUs (AMD EPYC).", "Our DFT code, r²SCAN DFPT Γ-point phonons, permittivity and Born charges with their ground state (8 atoms, 128 k-points, 432-point k-mesh for the density and further k-points of its own for the field's response): 59 s on 16 vCPUs (AMD EPYC).", "pydefect, finite-size charge corrections, 19 runs: 2 to 3 s each on 4 vCPUs, summing to 41 s.", "Its runs, timed or not, include those on the perfect crystal, and the semilocal search for the defect's structures."]}}